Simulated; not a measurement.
{"formula": "Fe3Sn2", "space_group": "R-3m", "property": "relaxed structure and ground state", "method": {"name": "r²SCAN", "program": "VASP 6.6.1", "in_general": "The crystal is relaxed with density functional theory in VASP, a plane-wave PAW code, using r²SCAN, a meta-GGA functional, with spin. DFT starts from a learned potential's guess (PET-MAD or PET-OMat) where that lies near the starting structure, and from the starting structure too where the guess goes far. A few collinear magnetic orders are tried wherever a moment survives, and the relaxation keeps the starting symmetry unless such an order lowers it. All this is at 0 K, for perfectly ordered crystals, without zero-point energy, spin–orbit coupling, a Hubbard U or long-range dispersion forces. VASP gives the energies, forces and stresses, and our own optimiser moves the atoms and the cell, with the stress corrected for the finite cutoff.", "caveats": ["Grey tin, the reference for Sn, really lies about 0.02 eV per atom below white tin, the metal (Mehl et al., arXiv:2010.07168), and r²SCAN makes that 0.13. So a metal's formation energy can be about 0.1 eV too high for each Sn atom, as our fit to measured intermetallics also finds, with a wide scatter. That changes its energy above competing phases only as far as elemental Sn is one of those competing phases.", "In our tests r²SCAN made most magnetic metals' net moments too large, a few by over half. A weak moment can be several times too large, and even a large one may not be real.", "r²SCAN puts the magnetic metals Cr, Fe and Co too low in energy beside many of their compounds, so one that has been made can seem unstable, most of all where that element is among its competing phases. In our tests, the formation energies of CoSb, Co₂P, Zr₂Co, HfCo₂, FeGe, FeSi and Cr₃Si lay about 0.1 to 0.2 eV per atom above measured ones, but those of Pt's alloys with Cr or Fe (CrPt₃, FePt, FePt₃ and Fe₃Pt) lay about as far below."]}, "notes": ["r²SCAN puts the magnetic metals Cr, Fe and Co too low in energy beside many of their compounds, so one that has been made can seem unstable, most of all where that element is among its competing phases. In our tests, the formation energies of CoSb, Co₂P, Zr₂Co, HfCo₂, FeGe, FeSi and Cr₃Si lay about 0.1 to 0.2 eV per atom above measured ones, but those of Pt's alloys with Cr or Fe (CrPt₃, FePt, FePt₃ and Fe₃Pt) lay about as far below. Grey tin, the reference for Sn, really lies about 0.02 eV per atom below white tin, the metal (Mehl et al., arXiv:2010.07168), and r²SCAN makes that 0.13. So a metal's formation energy can be about 0.1 eV too high for each Sn atom, as our fit to measured intermetallics also finds, with a wide scatter. That changes its energy above competing phases only as far as elemental Sn is one of those competing phases.", "In our tests r²SCAN made most magnetic metals' net moments too large, a few by over half. A weak moment can be several times too large, and even a large one may not be real."], "structure": {"cell": {"a": 5.334, "c": 20.063}, "sites": [["Fe", "18h", 0.1596, 0.8404, 0.4466], ["Sn", "6c", 0, 0, 0.1049], ["Sn", "6c", 0, 0, 0.3303]], "relaxed_in": "r²SCAN", "starting_structure": "a calculated one from the Materials Project", "before_relaxation": {"space_group": "R-3m", "cell": {"a": 5.327, "c": 20.003}, "sites": [["Fe", "18h", 0.1595, 0.8405, 0.4469], ["Sn", "6c", 0, 0, 0.1046], ["Sn", "6c", 0, 0, 0.3303]]}}, "values": {"volume_Å3_per_atom": 16.48, "density_g_per_cm3": 8.16, "formation_energy_eV_per_atom": 0.074, "cohesive_energy_eV_per_atom": 4.01, "band_gap_eV": 0.0, "magnetic_order": "ferromagnetic", "net_spin_moment_μB_per_formula_unit": 7.43, "largest_atomic_spin_moment_μB": 2.67}, "notes_on_the_results": {"notes": ["Relaxed Fe₃Sn₂: space group R-3m, 10 atoms in the primitive cell, 16.48 Å³ per atom, 8.16 g/cm³", "Neighbours: Fe has 6 Fe (2 at 2.55, 2 at 2.60 and 2 at 2.78 Å) and 5 Sn at 2.67 to 2.81 Å. Sn1 has 9 Fe (6 at 2.67 and 3 at 2.81 Å). Sn2 has 6 Fe (3 at 2.73 and 3 at 2.76 Å) and 3 Sn at 3.08 Å.", "Formation energy: 0.074 eV per atom, from ferromagnetic bcc Fe (space group Im-3m) and grey Sn (space group Fd-3m).", "Magnetism: ferromagnetic, with a net moment of 7.43 μB per formula unit (μ₀M = 1.050 T). The moments within atomic spheres, whose radii are about 0.4 of each atom's shortest bond and so grow with it, are Fe 2.67, Sn1 −0.10, Sn2 −0.08 μB.", "This is the lowest state found from 11 collinear starts. On the structure relaxed from parallel spins, rougher runs with fewer k-points give the states these energies in meV per Fe, by the share of Fe–Fe pairs that are opposed: parallel, 0; none at 2.55 Å, none at 2.57 Å, none at 2.78 Å and all at 4.54 Å, +15.0; none at 2.55 Å, none at 2.57 Å, 2/3 at 2.78 Å and 1/3 at 4.54 Å, +95; none at 2.55 Å, all at 2.57 Å, none at 2.78 Å and none at 4.54 Å, +141. With each relaxed and with the full k-points, the best other state lies 9.3 meV per Fe higher. The list leaves out further states, from +144 up.", "Band gap (r²SCAN): none, so it is a metal. The density of states at the Fermi level, averaged over about 0.1 eV, is 0.52 per eV per atom. Its spin polarisation is 22%, in favour of the minority spin."]}, "run_times": {"this_calculation": ["VASP, r²SCAN single point, 5 runs (10 atoms, light settings): from 5.4 min (36 k-points, spin-polarised) to 18 min (196 k-points, spin-polarised) on 4 vCPUs (AMD EPYC), summing to 57 min.", "VASP, r²SCAN single point, 11 runs (spin-polarised): from 8.8 min (10 atoms, 338 k-points) to 42 min (20 atoms, 100 k-points, light settings) on 16 vCPUs, summing to 4.0 h.", "The learned potential PET-OMat, finite-difference Hessian to precondition DFT's relaxation, 6 runs: from 8 s to 15 s (both of those: 10 atoms) on 4 vCPUs, summing to 66 s.", "VASP, r²SCAN relaxation, 3 runs (10 atoms, spin-polarised): from 24 min (196 k-points, 3 steps) to 27 min (320 k-points, 3 steps) on 16 vCPUs, summing to 76 min.", "VASP, r²SCAN relaxation, 3 runs (spin-polarised): from 34 min (20 atoms, 100 k-points, 3 steps) to 1.8 h (20 atoms, 72 k-points, 7 steps) on 32 vCPUs, summing to 3.0 h.", "VASP, r²SCAN single point with band energies (10 atoms, 338 k-points, bands at 90 k-points, spin-polarised): 20 min on 16 vCPUs (AMD EPYC).", "Together these used 188 vCPU-hours."]}}